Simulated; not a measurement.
{"formula": "C8H8Cu3Na2O16", "space_group": "P-1", "property": "orbital make-up of the electronic states", "method": {"name": "r²SCAN+U+rVV10 (U = 3 eV on Cu), with Löwdin's projections of the states", "program": "our DFT code", "known_error": "In our tests on eleven compounds of Cr to Ni, VASP's U, which acts on other orbitals than our DFT code's, gave the d states 1 to 9 points more of the valence edge, in one made the lowest empty state another band's, and moved the d states' centre up by up to 0.4 eV and the anion's p down by up to 0.6 in the five where those were compared, while another choice of orbitals often changes a share by 10 to 60% of itself."}, "notes": ["Our DFT code projects the states on free atoms' orbitals, made orthogonal by Löwdin's method, and our own script averages over energy, so counts and shares are approximate.", "A shell's centre is the mean energy of the middle 80% of its filled states, over all its element's atoms, and its marks are the means around their 10% and 90% points. Its count includes its share of the bonds, so a formally empty shell has one too.", "Energies are from the valence-band top, and states are counted down to −12 eV. A shell may have gaps between its marks, so its centre is a mean and needn't be a level. Weight in a distant band can pull a mark far out, and the centre too.", "The U lowers the filled states of the shell that it acts on and raises the empty ones, so these figures depend on its size.", "The shares of the highest filled and the lowest empty state are means over any states that are degenerate with them. Those within 0.3 eV can differ, since a flatter band nearby can outweigh that state.", "The rest of the states lies in shells that aren't named, such as most elements' outer s, or in no orbital, as between the atoms. Most metals' empty p shells aren't projected on, so their neighbours' counts and shares take in part of that weight.", "The remaining notes are on the crystal's structure and ground state.", "In our tests on ten oxides and oxychlorides of divalent Cu, the gap in r²SCAN with a U missed measured ones by 0.4 eV on average, and was from 1.0 too narrow to 0.4 too wide.", "r²SCAN+U+rVV10 can choose the wrong magnetic order, or give one to a crystal that really has none."], "caution": "Some of these results are doubtful; see the notes after them.", "values": {"filled_shells": {"Cu 3d": {"electrons_per_atom": 9.2, "centre_eV": -3.58, "lower_mark_eV": -6.0, "upper_mark_eV": -1.6}, "H 1s": {"electrons_per_atom": 0.8, "centre_eV": -6.09, "lower_mark_eV": -10.2, "upper_mark_eV": -1.0}, "C 2p": {"electrons_per_atom": 2.0, "centre_eV": -6.5, "lower_mark_eV": -9.5, "upper_mark_eV": -4.2}, "O 2p": {"electrons_per_atom": 4.8, "centre_eV": -3.89, "lower_mark_eV": -8.1, "upper_mark_eV": -1.0}}, "shares_within_0.3_eV_of_the_valence_band_top_percent": {"O 2p": 76, "Cu 3d": 15, "H 1s": 5, "C 2p": 1, "the rest": 3}, "shares_within_0.3_eV_of_the_conduction_band_bottom_percent": {"Cu 3d": 65, "O 2p": 27, "H 1s": 4, "C 2p": 1, "the rest": 4}, "shares_of_the_highest_filled_state_percent": {"O 2p": 78, "Cu 3d": 14, "H 1s": 4, "C 2p": 1, "the rest": 3}, "shares_of_the_lowest_empty_state_percent": {"Cu 3d": 65, "O 2p": 26, "H 1s": 4, "C 2p": 1, "the rest": 4}, "other_spins_edge_below_the_valence_band_top_eV": 0.48, "other_spins_edge_above_the_conduction_band_bottom_eV": 0.0, "top_and_bottom_have_opposite_spins": false}, "structure": {"cell": {"a": 7.543, "b": 7.492, "c": 8.66, "alpha": 112.27, "beta": 107.51, "gamma": 99.13}, "sites": [["Na", "2i", 0.4488, 0.2212, 0.4751], ["Cu", "1a", 0, 0, 0], ["Cu", "2i", 0.1156, 0.4635, 0.4184], ["H", "2i", 0.1713, 0.6836, 0.0494], ["H", "2i", 0.1821, 0.2313, 0.7534], ["H", "2i", 0.3605, 0.9809, 0.8512], ["H", "2i", 0.439, 0.4569, 0.1321], ["C", "2i", 0.1275, 0.3128, 0.6765], ["C", "2i", 0.2526, 0.8337, 0.7482], ["C", "2i", 0.265, 0.8287, 0.1695], ["C", "2i", 0.3237, 0.3732, 0.1557], ["O", "2i", -0.001, 0.3894, 0.7102], ["O", "2i", 0.0946, 0.7889, 0.7662], ["O", "2i", 0.1926, 0.2258, 0.016], ["O", "2i", 0.2007, 0.3214, 0.5651], ["O", "2i", 0.2077, 0.9842, 0.1866], ["O", "2i", 0.2979, 0.7273, 0.6235], ["O", "2i", 0.3381, 0.4354, 0.3165], ["O", "2i", 0.4192, 0.8371, 0.2801]], "relaxed_in": "r²SCAN+U+rVV10 (U = 3 eV on Cu)", "starting_structure": "a measured one from the Crystallography Open Database"}, "ground_state": {"method": "r²SCAN+U+rVV10", "program": "our DFT code", "energy_above_hull_meV_per_atom": 152, "magnetic_order": "ferrimagnetic", "kind_of_order_is_decided_in_this_method": false}, "notes_on_the_results": {"notes": ["What a shell has below the lowest energy that is counted, as in the 2s bands of N, O and F, is left out, so its count can be short. That limit may run through a band here, so the marks and centres of H 1s may depend on it.", "The remaining notes are on the crystal's structure and ground state.", "Its volume ends 6% smaller than in the measured structure from which it began.", "The lowest calculated mixture of competing phases rests on the fitted energy of Cu, with which that metal's compounds are usually off by 0.1 eV for each of its atoms, and seldom by over 0.3. Alloys and other metal-rich compounds of Cu are left out in r²SCAN+U+rVV10, and one of them might lower the mixture.", "The magnetic order is undecided, since the lowest states are too close to rank with confidence.", "The gap depends on the order: in r²SCAN+U+rVV10 and on the same k-points, another state, with opposed spins and no net moment, has a gap that is 0.10 eV wider.", "The electrons with a U may settle in several states, and this is the lowest that a search found in this cell."]}, "run_times": {"this_property": ["Our DFT code, r²SCAN+U+rVV10 single point with density of states (37 atoms, 4×4×4 k-mesh, 576-point k-mesh for the density of states, spin-polarised): 7.8 min on 16 vCPUs (AMD EPYC)."]}}